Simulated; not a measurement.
{"formula": "Ni2B", "space_group": "I4/mcm", "property": "relaxed structure and ground state", "method": {"name": "rev-vdW-DF2", "program": "VASP 6.6.1", "in_general": "The crystal is relaxed with density functional theory in VASP, a plane-wave PAW code, using rev-vdW-DF2, a nonlocal van der Waals functional, with spin. DFT starts from a learned potential's guess (PET-MAD or PET-OMat) where that lies near the starting structure, and from the starting structure too where the guess goes far. A few collinear magnetic orders are tried wherever a moment survives, and the relaxation keeps the starting symmetry unless such an order lowers it. All this is at 0 K, for perfectly ordered crystals, without zero-point energy, spin–orbit coupling or a Hubbard U. VASP gives the energies, forces and stresses, and our own optimiser moves the atoms and the cell, with the stress corrected for the finite cutoff."}, "structure": {"cell": {"a": 4.952, "c": 4.253}, "sites": [["Ni", "8h", 0.1692, 0.6692, 0], ["B", "4a", 0, 0, 0.25]], "relaxed_in": "rev-vdW-DF2", "starting_structure": "a measured one from the Crystallography Open Database", "before_relaxation": {"space_group": "I4/mcm", "cell": {"a": 4.991, "c": 4.247}, "sites": [["Ni", "8h", 0.1677, 0.6677, 0], ["B", "4a", 0, 0, 0.25]]}}, "values": {"volume_Å3_per_atom": 8.69, "density_g_per_cm3": 8.16, "formation_energy_eV_per_atom": -0.285, "band_gap_eV": 0.0, "magnetic_order": "none"}, "measured": ["Measured at an unlisted temperature: a = 4.991 Å and c = 4.247 Å (Havinga et al., Journal of the Less Common Metals, 1972; COD 1511265). The relaxed volume is 1.4% smaller. In the measured cell, the relaxed fractional coordinates put every atom within 0.02 Å of its measured place."], "notes_on_the_results": {"notes": ["Relaxed Ni₂B: space group I4/mcm, 6 atoms in the primitive cell, 8.69 Å³ per atom, 8.16 g/cm³", "Neighbours: Ni has 4 B at 2.13 Å and 11 Ni at 2.37 to 2.71 Å. B has 8 Ni at 2.13 Å and 2 B at 2.13 Å.", "Formation energy: −0.285 eV per atom, from ferromagnetic fcc Ni (space group Fm-3m) and α-rhombohedral B (space group R-3m).", "Magnetism: no moments. No lower state came from starting with parallel spins.", "Band gap (rev-vdW-DF2): none, so it is a metal. The density of states at the Fermi level, averaged over about 0.1 eV, is 0.61 per eV per atom."]}, "run_times": {"this_calculation": ["VASP, rev-vdW-DF2 single point, 5 runs (6 atoms): from 25 s (8×8×8 k-mesh, light settings) to 53 s (8×8×8 k-mesh, spin-polarised, light settings) on 16 vCPUs, summing to 3.2 min.", "The learned potential PET-OMat, finite-difference Hessian to precondition DFT's relaxation, 2 runs (6 atoms): 10 s each on 4 vCPUs (AMD EPYC).", "VASP, rev-vdW-DF2 relaxation, 2 runs (6 atoms, 3 steps): 91 s (360 k-points) and 2.4 min (864 k-points) on 16 vCPUs.", "VASP, rev-vdW-DF2 single point with band energies (6 atoms, 864 k-points, bands at 216 k-points): 81 s on 16 vCPUs (AMD EPYC).", "Together these used 2.3 vCPU-hours."]}}